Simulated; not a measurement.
{"step": "Ru(CH3C(CH)C(CH2)CH3)* → Ru* + CH3C(CH)C(CH2)CH3*", "face": "CsCl-type RuSi(110)", "about": "Part of a network of reactions for the thermal atomic layer deposition of RuSi on itself. The slab was cut from the crystal at rev-vdW-DF2's lattice (a = 2.931 Å), and is 6.3 Å thick, with its lowest 50% of atoms held and Ru and Si outermost. In rev-vdW-DF2 it had the lowest surface energy of 8 endings of 5 low-index faces that aren't polar, each in its smallest cell, at chemical potentials midway between those of the film's equilibria with its two neighbouring solids. In rev-vdW-DF2's tests of this slab with Cl, CO and an adatom, a finer k-mesh than the energies' moved an energy of adsorption by up to 0.03 eV (1.5%), a wider cell (where the site was the same) by 0.02 eV (1.1%), and more held layers by 0.04 eV (2.2%), where the percentages are of those energies' mean size. The film is taken to be this form of the crystal, though it may grow in another, or be amorphous.", "method": "Plane-wave PAW DFT in our DFT code. rev-vdW-DF2 made the structures and vibrations, from starts that learned potentials proposed, and r²SCAN+rVV10, optB88-vdW and RPBE are single points on those structures. optB88-vdW is close kin to rev-vdW-DF2, so their agreement shows little, and RPBE has no dispersion, so it binds large fragments too weakly. A star marks what is adsorbed. Each fragment is alone in its cell on a clean face, where a film that grows is crowded and rough. Energies are electronic, with no zero-point energy unless they say so. The slab is Ru32Si32, with its lowest 32 atoms held, in a cell of 0.97 nm² by 25 Å, with a dipole correction. Its k-mesh is 2×2 shifted for structures and 3×3 for energies, which are extrapolated from a Gaussian smearing of 0.2 eV. Each energy had a search for lower electronic states. rev-vdW-DF2's also tested for a magnet, and the other methods have spin only where it found one. Wavenumbers are with the slab held still, so by the reduced mass the stretch of a bond to one of its atoms is too low, by up to about half where that atom is much the lighter. Reactants and products are each at their lowest found, and apart, from runs that aren't among those timed here. Atoms count as bonded within 1.22 times the sum of their covalent radii plus 0.1 Å, and hollows of different stacking aren't told apart.", "search": "The learned potential PET-MAD began 32 scans, and refined the lowest, which it also tried at 24 other places. Another learned potential climbed from 32 copies of the lowest tops. DFT tried 3 of the lowest paths, and a lower one may exist. Moves between sites and conformers are taken to be faster than the step. One calculator jumped between all these structures, which is the likely cause of any warning on its trajectory's energy.", "known_errors": ["Against 15 barriers of small molecules on Ru, Rh, Ir and NiAl, derived from measurements (three are those of functionals that match molecular beams, one of them RPBE), the mean absolute error was 0.41 eV (46% of the mean size) in rev-vdW-DF2, 0.50 (55%) in r²SCAN+rVV10, 0.35 (39%) in optB88-vdW and 0.16 (18%) in RPBE. On average rev-vdW-DF2 put the 7 from the gas 0.56 eV (77%) too low, the 5 splittings on the surface 0.29 eV (31%) too low and the 3 recombinations 0.28 eV (22%) too high. In rev-vdW-DF2, 29 differences between them of over 0.2 eV (0.87 on average) were 58% off, and 86% had the right sign. So rev-vdW-DF2 missed our pass mark (0.2 eV and 25%, with differences under 50% off and 85% right in sign). RPBE met it. Trends between faces are barely tested. No measured case had a halogen, a precursor or a large ligand, or was on Mo or a silicide.", "In all 26 whole reactions that were checked against tabulated enthalpies (of metal halides, carbonyls and RuO₄), all four methods put the way from the gaseous precursor to the film too far uphill, by a mean 1.6 to 1.9 eV a molecule (47% to 57% of the mean size). Their spread doesn't show this error, and how it's shared among the steps is unknown.", "A random 162 steps were searched again on PET-MAD alone, about three times as hard and from another seed. In rev-vdW-DF2 its top was over 0.1 eV lower (about 14% of a typical barrier) in 24, and that much higher in 11. Only 10 of the lower ones were converged saddles that lead to the products, and those were at most 0.5 eV lower.", "As a test of the program alone, VASP made r²SCAN+rVV10 single points on the same structures for 1099 steps of smaller fragments without spin. Its barriers differed from our DFT code's by a mean 0.004 eV (0.6% of their mean size), and by at most 0.03."], "reaction_energy_eV": {"rev-vdW-DF2": 0.93, "r²SCAN+rVV10": 0.81, "optB88-vdW": 0.9, "RPBE": 1.2, "range": "0.39 eV, 41% of their mean size (0.12 eV without RPBE)", "signs": "agree"}, "in_rev-vdW-DF2": {"apart": {"Ru(CH3C(CH)C(CH2)CH3)*": "Ru to 2 Ru and 2 Si; C to 1 Ru", "Ru*": "Ru to 2 Ru and 2 Si", "CH3C(CH)C(CH2)CH3*": "C to 1 Ru and 1 Si; C to 1 Ru (×3)"}, "at_the_top": {"bonds_to_the_slab_Å": {"Ru1–Si(s)": [2.24, 2.27], "Ru1–Ru(s)": [2.5, 2.76], "C2–Si(s)": [1.87], "C9–Ru(s)": [2.39], "C10–Ru(s)": [2.28]}, "own_bonds_Å": {"C2–C4": 1.35, "C4–C5": 1.51, "C4–C9": 1.5, "C9–C10": 1.42, "C9–C13": 1.52}, "bader_charge_e": -1.55, "bader_charges_e": {"Ru1": -0.73, "C2": -0.69, "C4": -0.02, "C5": 0.02, "C9": -0.08, "C10": -0.14, "C13": 0.02}, "work_function_eV": {"clean": 5.14, "with_it": 4.05}, "d_band_centre_of_the_bonded_atoms_when_clean_eV": -1.33, "moment_of_the_cell_μB": 0.4, "largest_move_of_a_slab_atom_Å": 0.54, "wavenumbers_cm-1": "39 88 96 109 135 172 178 191 196 236 263 284 321 370 385 532 579 640 736 760 810 919 939 972 973 1012 1015 1049 1157 1239 1298 1342 1349 1400 1413 1424 1430 1443 1562 2882 2895 2930 2948 2976 2995 3018 3022 3028"}}, "run_times": ["a search for a fragment's poses with the learned potential PET-MAD (80 atoms): 894 s on 16 vCPUs (AMD EPYC).", "a search for a step's saddles with the learned potential PET-MAD (80 atoms): 978 s on 16 vCPUs (AMD EPYC).", "rev-vdW-DF2 search for a saddle and its ends in our DFT code, with the learned potential PET-MAD choosing the steps, 2 runs (80 atoms): 398 to 2,349 s each on 16 vCPUs (AMD EPYC, Intel Xeon).", "rev-vdW-DF2 relaxation of a slab in our DFT code (64 atoms): 22 s on 16 vCPUs (AMD EPYC).", "rev-vdW-DF2 single point on a slab in our DFT code, with a search for lower electronic states, 3 runs (64 to 80 atoms): 13 to 290 s each on 16 vCPUs (AMD EPYC).", "r²SCAN+rVV10 single point on a slab in our DFT code, with a search for lower electronic states, 2 runs (64 to 80 atoms): 79 to 636 s each on 16 vCPUs (AMD EPYC, Intel Xeon).", "optB88-vdW single point on a slab in our DFT code, with a search for lower electronic states, 2 runs (64 to 80 atoms): 22 to 209 s each on 16 vCPUs (AMD EPYC).", "RPBE single point on a slab in our DFT code, with a search for lower electronic states, 2 runs (64 to 80 atoms): 19 to 195 s each on 16 vCPUs (AMD EPYC).", "searches for saddles and their ends with a learned potential, and not DFT (80 atoms): 9 s on one shared H100.", "rev-vdW-DF2 force constants of an adsorbate by finite differences in our DFT code, 3 runs (80 atoms): 457 to 1,602 s each on 16 vCPUs (AMD EPYC, Intel Xeon)."]}